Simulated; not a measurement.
{"formula": "Rb5NbO4F2", "space_group": "Amm2", "property": "band gap", "method": {"name": "HSE06, without phonons or spin–orbit coupling, but for the values that name the coupling", "program": "dft"}, "structure": {"cell": {"a": 8.071, "b": 10.308, "c": 6.561}, "sites": [["Rb", "2a", 0, 0, 0], ["Rb", "8f", 0.2604, 0.1835, 0.4862], ["Nb", "2b", 0.5, 0, -0.0072], ["O", "4c", 0.3129, 0, 0.1578], ["O", "4e", 0.5, 0.1456, 0.8258], ["F", "4d", 0, 0.2148, 0.7504]], "relaxed_in": "r²SCAN", "starting_structure": "a calculated one from the Alexandria database"}, "values": {"band_gap_eV": 5.19, "gap_type": "direct", "valence_top_at": "Γ", "conduction_bottom_at": "Γ", "least_direct_gap_eV": 5.19, "band_gap_with_spin_orbit_eV": 5.18}, "ground_state": {"method": "r²SCAN", "program": "dft", "energy_above_hull_meV_per_atom": 18, "band_gap_eV": 4.25, "magnetic_order": "none"}, "notes_on_the_results": {"notes": ["The gap with spin–orbit coupling is HSE06's, less the 0.01 eV that the coupling takes from the gap in r²SCAN on this structure."], "on_the_method": {"known_error": "In our tests on 35 oxides of early transition metals to which it gave over 4 eV, HSE06's gap was always wider than the measured one, mostly an edge of absorption, by 1.0 eV on average."}}, "run_times": {"this_property": ["HSE06 single point with band energies (12 atoms, 3×3×3 k-mesh, bands at 5 k-points): 13 s on 16 vCPUs (Intel Xeon).", "r²SCAN+SOC single point with band energies (12 atoms, 45 k-points, with a search for the band edges over many further k-points): 45 s on 16 vCPUs (Intel Xeon).", "Together these used 15 vCPU-minutes.", "Of these, the runs added for a study of the band edges with spin–orbit coupling (methods run: r²SCAN+SOC) used 12 vCPU-minutes.", "A calculation may also rest on runs that weren't added for it."]}}